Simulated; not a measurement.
{"step": "Al(C2H5)3* → Al(C2H5)2* + C2H5*", "covered_by": "Ti*, 26 in the cell, or 19.0 a nm²", "face": "γ-TiAl(110)", "about": "Part of a network of reactions for the thermal atomic layer deposition of TiAl on itself. The slab was cut from the crystal at rev-vdW-DF2's lattice (a = 2.808, c = 4.064 Å), and is 8.4 Å thick, with its lowest 57% of atoms held and Al outermost. Its indices are those of the usual four-atom cell, whose a is √2 times that one. In rev-vdW-DF2 it had the lowest surface energy, by only 1 to 3%, of 8 endings of 5 low-index faces that aren't polar, each in its smallest cell, at chemical potentials midway between those of the film's equilibria with its two neighbouring solids. In rev-vdW-DF2's tests of this slab with Cl, CO and an adatom, a finer k-mesh than the energies' moved an energy of adsorption by up to 0.02 eV (1.3%), a wider cell (where the site was the same) by 0.02 eV (1.4%), and more held layers by 0.09 eV (6.0%), where the percentages are of those energies' mean size. The film is taken to be this form of the crystal, though it may grow in another, or be amorphous. The clean slab has no moment in rev-vdW-DF2, but r²SCAN+rVV10 has a magnetic state that is 5 meV an atom lower, which isn't used.", "method": "Plane-wave PAW DFT in our DFT code. rev-vdW-DF2 made the structures and vibrations, from starts that learned potentials proposed, and r²SCAN+rVV10, optB88-vdW and RPBE are single points on those structures. optB88-vdW is close kin to rev-vdW-DF2, so their agreement shows little. RPBE has no dispersion, so it binds large fragments too weakly, to the slab and to each other. A star marks what is adsorbed. Energies are electronic, with no zero-point energy unless they say so. PET-MAD ran with D3 dispersion. The slab is Al48Ti36, with its lowest 48 atoms held, in a cell of 1.37 nm² by 30 Å, with a dipole correction. Its k-mesh is 2×2 shifted for structures and 3×3 for energies, which are extrapolated from a Gaussian smearing of 0.2 eV. Each energy had a search for lower electronic states. rev-vdW-DF2's also tested for a magnet, and the other methods have spin only where it found one. In a bond or a structure the slab's atoms are marked (s) and the layer's (l), and z is from the slab's highest atom under the layer alone. Atoms count as bonded within 1.22 times the sum of their covalent radii plus 0.1 Å, and hollows of different stacking aren't told apart. Wavenumbers are with the slab held still, so by the reduced mass the stretch of a bond to one of its atoms is too low, by up to about half where that atom is much the lighter. The layer is held still too, so the stretch of a heavy atom's bond to one of its light atoms can be several times too low. The layer serves as the surface. Its atoms stay near their places in the lowest arrangement found in which all touch the slab, and none of the slab's moves by over about 1.8 Å. Each energy is taken against that layer alone. Whatever the equation names is added to the whole layer. Whether such a layer would form, or last at a process's temperature, isn't tested here. Each reactant and product is at its lowest found, in a cell of its own with the whole layer.", "the_layer_alone_in_rev-vdW-DF2": {"copies_by_their_bonds": {"Ti to 4 Al and 1 Ti": 12, "Ti to 1 Al": 10, "Ti to 2 Al": 4}, "contacts_of_bonding_length_between_copies": {"Ti–Ti": 82}}, "search": "The learned potential PET-MAD began 18 scans and 40 guesses with the bonds half made, and refined the lowest. DFT tried 2 of its lowest paths, and a lower one may exist. Moves between sites are taken to be faster than the step.", "known_errors": ["Against 15 barriers of small molecules on Ru, Rh, Ir and NiAl, derived from measurements (three are those of functionals that match molecular beams, one of them RPBE), the mean absolute error was 0.41 eV (46% of the mean size) in rev-vdW-DF2, 0.50 (55%) in r²SCAN+rVV10, 0.35 (39%) in optB88-vdW and 0.16 (18%) in RPBE. On average rev-vdW-DF2 put the 7 from the gas 0.56 eV (77%) too low, the 5 splittings on the surface 0.29 eV (31%) too low and the 3 recombinations 0.28 eV (22%) too high. In rev-vdW-DF2, 29 differences between them of over 0.2 eV (0.87 on average) were 58% off, and 86% had the right sign. So rev-vdW-DF2 missed our pass mark (0.2 eV and 25%, with differences under 50% off and 85% right in sign). RPBE met it. Trends between faces are barely tested. No measured case had a halogen, a precursor or a large ligand, or was on Mo or a silicide.", "In all 26 whole reactions that were checked against tabulated enthalpies (of metal halides, carbonyls and RuO₄), all four methods put the way from the gaseous precursor to the film too far uphill, by a mean 1.6 to 1.9 eV a molecule (47% to 57% of the mean size). Their spread doesn't show this error, and how it's shared among the steps is unknown.", "That check is of clean faces. Among spectators only two values were checked, water's binding among O on Ru and CO's barrier to burning among O on Rh (with 0.44 of a layer, against the measured 0.5), and the mean absolute error was 0.18 eV (20% of the mean size) in rev-vdW-DF2, 0.33 (37%) in r²SCAN+rVV10, 0.18 (21%) in optB88-vdW and 0.27 (30%) in RPBE. These are too few for a pass.", "A lower arrangement may exist. A fragment that is no step's reactant has seldom had such a start.", "Of 161 random states and tops on covered faces, a search twice as long from another seed found one lower by over 0.1 eV for 29 (18%), by 1.12 eV at most, and only a higher one for 25. It found one for 1 of the 2 that had none.", "In 14 random cases with no spin in the narrower cells, VASP's r²SCAN+rVV10 gave the saddles' heights over their two ends within 0.008 eV of this program's on average (1.0% of their mean size), and 0.04 eV at worst."], "outcome": "On the lowest proposed path DFT couldn't converge this step's saddle, so the barrier is only an estimate, which may be too high or too low. The top is no stationary point: DFT relaxed it with its reacting coordinates held where PET-MAD's path was highest, and with springs on any other bond within the adsorbate that was about to part. Its distances from the slab were held too, as a first relaxation slid away from that point or was otherwise unsound. ", "top_above_the_free_molecule_eV": {"clean": {"rev-vdW-DF2": -1.12, "r²SCAN+rVV10": -1.31, "optB88-vdW": -1.11, "RPBE": 0.13}}, "in_rev-vdW-DF2": {"apart": {"Al(C2H5)3*": "Al to 4 Ti; C to 1 Ti (×3); H to 1 Ti (×2)"}, "at_the_top": {"bonds_to_the_slab_Å": {"Al1–Ti(l)": [2.63, 2.71, 2.72, 2.73, 3.12], "C2–Ti(l)": [2.57], "H4–Ti(l)": [2.08], "C9–Ti(l)": [2.24], "C12–Ti(l)": [2.5], "H13–Ti(l)": [2.05], "C16–Ti(l)": [2.35], "H18–Ti(l)": [2.09], "C19–Ti(l)": [2.55]}, "own_bonds_Å": {"Al1–C2": 2.1, "C2–H4": 1.15, "C2–C5": 1.54, "Al1–C9": 2.41, "C9–C12": 1.53, "C12–H13": 1.15, "Al1–C16": 2.18, "C16–C19": 1.54}, "bader_charge_e": "not given, as its basins were doubtful", "work_function_eV": {"the_layer_alone": 3.67, "with_it": 3.19}, "moment_of_the_cell_μB": 1.25, "wavenumbers_cm-1": "41 62 94 112 117 123 143 174 185 196 207 220 234 254 266 289 315 386 409 422 458 492 571 620 876 888 900 910 951 958 966 987 1000 1117 1132 1157 1166 1180 1256 1303 1350 1353 1360 1377 1383 1388 1438 1443 1446 1487 1521 2360 2368 2640 2692 2758 2758 2766 2898 2914 2954 2957 2965 2969 2993 3016"}}, "doubts": ["Some of these results are doubtful; see the notes after them."], "notes_on_the_results": {"doubts": ["Al(C2H5)3* moves distant atoms of the slab or the layer by up to 0.75 Å, so its energy may include a change of the face itself.", "On PET-MAD 13 of 112 starts of Al(C2H5)3* broke up, so it may split as it lands. Its state is only the lowest that stayed whole.", "The top moves distant atoms of the slab or the layer by up to 0.72 Å, so its energy may include a change of the face itself.", "The top has a moment, but r²SCAN+rVV10 would make the whole slab a magnet. So that method ran without spin, and its energy includes rev-vdW-DF2's change with spin, of -0.02 eV."]}, "run_times": ["a search for a fragment's layers with the learned potential PET-MAD (112 atoms): 2,841 s on 16 vCPUs (AMD EPYC).", "anneals by molecular dynamics, and relaxations with a learned potential, and not DFT (110 atoms): 113 s on one shared H100.", "relaxations with a learned potential, and not DFT (110 atoms): 1 s on one shared H100.", "rev-vdW-DF2 relaxation of a slab in our DFT code, 2 runs (110 atoms): 293 to 543 s each on 16 vCPUs (AMD EPYC, Intel Xeon).", "rev-vdW-DF2 single point on a slab in our DFT code, with a search for lower electronic states, 4 runs (110 to 132 atoms): 38 to 640 s each on 16 vCPUs (AMD EPYC, Intel Xeon).", "a search for a fragment's poses with the learned potential PET-MAD (132 atoms): 2,671 s on 16 vCPUs (AMD EPYC).", "a search for a step's saddles with the learned potential PET-MAD (132 atoms): 1,387 s on 16 vCPUs (AMD EPYC).", "rev-vdW-DF2 search for a saddle and its ends in our DFT code, with the learned potential PET-MAD choosing the steps, 2 runs (132 atoms): 6,556 to 40,681 s each on 16 vCPUs (Intel Xeon).", "r²SCAN+rVV10 single point on a slab in our DFT code, with a search for lower electronic states, 2 runs (110 to 132 atoms): 571 to 706 s each on 16 vCPUs (Intel Xeon).", "optB88-vdW single point on a slab in our DFT code, with a search for lower electronic states (110 atoms): 175 s on 16 vCPUs (Intel Xeon).", "RPBE single point on a slab in our DFT code, with a search for lower electronic states (110 atoms): 66 s on 16 vCPUs (AMD EPYC).", "rev-vdW-DF2 relaxation of a held top in our DFT code, with the learned potential PET-MAD choosing the steps (132 atoms): 714 s on 16 vCPUs (Intel Xeon).", "rev-vdW-DF2 single point on a slab in our DFT code, with a search for lower electronic states (132 atoms): 1,199 s on 32 vCPUs (Intel Xeon).", "optB88-vdW single point on a slab in our DFT code, with a search for lower electronic states (132 atoms): 920 s on 32 vCPUs (Intel Xeon).", "RPBE single point on a slab in our DFT code, with a search for lower electronic states (132 atoms): 379 s on 32 vCPUs (AMD EPYC).", "rev-vdW-DF2 force constants of an adsorbate by finite differences in our DFT code, 4 runs (132 atoms): 1,940 to 5,209 s each on 16 vCPUs (Intel Xeon)."]}